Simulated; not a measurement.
{"material": "amorphous Ge₃₈Se₃₄S₂₈", "family": "infrared chalcogenide glasses", "design": {"base": "Se", "second": "Ge", "second_percent": 38, "third": "S", "third_percent": 28, "fourth": null, "fourth_percent": 0}, "nominal_atomic_percent": {"Ge": 38.0, "S": 28.0, "Se": 34.0}, "method": "One cell of this glass, which learned potentials quenched from the melt and DFT then relaxed. One cell's values scatter about the glass's. The melts were cooled under a load, which was chosen to bring six trial glasses near their measured densities. So fast a quench leaves more disorder than a real glass has, and the composition may really crystallise or unmix. VASP then calculated the cells in r²SCAN+rVV10 at one k-point, without spin. A cell counts as relaxed if no force is over 0.15 eV/Å. A learned potential proposes how the ions follow a strain or a field, and directions in which it slides are pinned. That can leave one cell's modulus a fifth too high. The moduli are Voigt's averages, an upper bound. Neighbours are counted within 0.4 Å of the sum of their covalent radii but not across four-membered rings, and their means are over the atoms. The mean bond length averages each kind of bond's median. The formation energy is from the elements' crystals and molecules, whose runs had their own cutoff and k-meshes, with no correction. The electrons' responses are plain r²SCAN's. The spectrum is of independent electrons on a finer mesh, with the empty bands raised by HSE06's shift. Tauc's line is fitted where α is 100,000 to 400,000 per cm. The index is at 1550 nm, from that spectrum alone. The index leaves out the defects' absorption, below the Tauc gap or under 0.25 eV in r²SCAN. A nearly gapless cell's index can be a fifth from the others'.", "check_against_measurements": {"summary": "Against measurements on chalcogenide films and glasses, this method's mean error, and its root-mean-square error in a change, were: density 3% low and 4% (32 cases, and 1 with no value); Young's modulus 14% low and 20% (32 cases); index 7% high and 11% (18 cases); dielectric constant κ 4% high and 24% (8 cases, and 2 with no value); Tauc gap 22% low and 29% (27 cases). Over amorphous materials of all sorts, they were 1% high and 2% for 50 bond lengths, and 1% high and 13% for 53 coordination numbers. Between like materials the Tauc gap did no better than predicting no change. There were too few cases to judge dielectric constant κ. No formation energy or thermal conductivity was compared.", "properties": {"density": {"bar": "met", "least_change_taken_as_resolved": "10%"}, "Young's modulus": {"bar": "missed, with an error in a change of 20%, against a bar of 13% and 44% for predicting no change", "least_change_taken_as_resolved": "22%"}, "refractive index": {"bar": "missed, with an error in a change of 11%, against a bar of 3.5% and 22% for predicting no change", "least_change_taken_as_resolved": "13%"}, "mean bond length": {"bar": "missed, with an error in a change of 2.7% among films, against a bar of 2% and 22% for predicting no change", "least_change_taken_as_resolved": "4%"}, "mean coordination number": {"bar": "missed, with an error in a change of 13% (15% among films), against a bar of 10% and 69% for predicting no change", "least_change_taken_as_resolved": "17%"}}, "failed": {"Tauc gap, between like materials": "an error in a change of 29%, against a bar of 9% and 24% for predicting no change"}}, "atoms_in_the_cell": {"Ge": 38, "S": 28, "Se": 34}, "density_g_per_cm3": 3.812, "youngs_modulus_gpa": 24.485, "mean_coordination": 2.74, "mean_bond_length_angstrom": 2.328, "formation_energy_ev_per_atom": -0.232, "static_dielectric_constant": 9.592, "refractive_index": 2.493, "tauc_gap_ev": 1.738, "bulk_modulus_gpa": 18.485, "shear_modulus_gpa": 9.57, "electronic_dielectric_constant": 6.124, "hse06_gap_between_levels_at_gamma_ev": 1.897, "failures": [], "structure_from_the_learned_potential": {"cubic_cell_side_angstrom": 13.988, "positions_angstrom": {"Ge": [[9.643, 13.229, 9.056], [10.581, 11.257, 12.058], [6.29, 13.775, 9.571], [3.369, 9.135, 10.415], [12.038, 2.037, 1.937], [3.438, 5.714, 3.467], [13.47, 13.66, 4.174], [13.959, 6.592, 4.758], [6.087, 0.864, 1.155], [8.806, 3.706, 11.465], [7.876, 10.54, 0.477], [11.105, 4.9, 0.001], [8.747, 2.665, 8.267], [3.008, 1.752, 8.796], [5.52, 8.376, 3.932], [0.332, 10.863, 12.045], [1.726, 13.845, 11.227], [6.57, 2.353, 9.504], [9.525, 1.629, 0.583], [2.221, 4.846, 10.644], [9.242, 4.307, 5.56], [7.305, 6.662, 3.96], [1.81, 2.849, 12.083], [8.749, 9.258, 5.537], [12.05, 8.181, 12.736], [13.083, 6.405, 11.4], [4.617, 5.591, 9.982], [8.275, 6.474, 7.948], [11.488, 11.882, 6.201], [7.057, 6.543, 10.162], [13.835, 5.945, 7.817], [13.732, 10.25, 4.02], [6.189, 9.045, 12.411], [6.035, 3.37, 2.84], [3.274, 12.229, 8.532], [2.731, 11.799, 4.936], [5.267, 11.692, 2.463], [1.38, 5.472, 0.751]], "S": [[8.992, 12.487, 11.089], [6.446, 11.213, 12.888], [0.169, 1.409, 11.519], [4.026, 8.391, 12.443], [3.788, 7.376, 4.908], [1.309, 6.449, 11.909], [6.957, 8.77, 10.342], [4.518, 0.051, 7.891], [4.81, 12.454, 4.5], [8.487, 2.21, 6.099], [7.492, 11.614, 2.415], [7.704, 4.888, 2.694], [1.955, 12.246, 12.754], [13.309, 10.582, 6.165], [6.48, 3.317, 11.492], [11.878, 0.036, 5.676], [1.688, 3.157, 0.249], [0.962, 4.272, 8.834], [9.815, 4.753, 8.053], [9.047, 3.834, 13.971], [1.333, 13.193, 9.126], [7.793, 13.241, 7.858], [10.021, 1.509, 2.765], [3.512, 1.286, 11.288], [8.643, 6.036, 11.595], [10.689, 9.184, 11.267], [13.886, 1.504, 2.988], [1.926, 10.257, 3.564]], "Se": [[10.798, 7.195, 0.481], [10.61, 1.408, 9.136], [11.25, 11.597, 8.498], [4.866, 3.679, 8.316], [12.206, 4.274, 11.971], [5.28, 3.023, 0.644], [9.569, 8.465, 7.63], [11.674, 1.205, 13.723], [4.42, 3.782, 4.453], [12.526, 5.138, 5.988], [12.207, 4.394, 1.997], [4.564, 11.227, 10.197], [1.021, 9.589, 10.151], [1.182, 7.464, 6.582], [1.584, 13.818, 5.279], [7.545, 8.193, 0.16], [6.93, 5.623, 6.138], [4.346, 13.271, 0.932], [4.617, 9.471, 1.993], [9.366, 7.754, 3.802], [13.718, 9.46, 13.862], [12.585, 12.425, 11.633], [10.168, 11.183, 0.393], [1.216, 4.895, 3.598], [3.84, 6.155, 1.226], [12.974, 8.137, 3.225], [2.92, 10.563, 6.95], [6.401, 9.604, 5.765], [9.642, 11.353, 4.854], [12.873, 11.967, 2.64], [6.832, 1.207, 3.381], [12.405, 7.106, 9.265], [7.852, 0.297, 13.644], [3.774, 7.526, 8.689]]}}, "structure_relaxed_by_dft": {"cubic_cell_side_angstrom": 14.032, "positions_angstrom": {"Ge": [[9.724, 13.212, 9.119], [10.677, 11.289, 12.161], [6.349, 13.768, 9.655], [3.488, 9.112, 10.439], [12.028, 2.017, 1.97], [3.288, 5.818, 3.397], [13.552, 13.703, 4.218], [13.997, 6.657, 4.864], [6.049, 0.92, 1.146], [8.972, 3.764, 11.453], [7.949, 10.625, 0.504], [11.153, 4.89, 0.006], [8.825, 2.616, 8.304], [3.125, 1.876, 8.864], [5.483, 8.414, 3.977], [0.41, 10.845, 12.059], [1.753, 13.87, 11.241], [6.69, 2.295, 9.571], [9.513, 1.645, 0.576], [1.971, 4.755, 10.141], [9.217, 4.253, 5.554], [7.249, 6.694, 3.961], [1.642, 2.926, 11.895], [8.783, 9.276, 5.519], [12.129, 8.192, 12.831], [13.096, 6.438, 11.437], [4.729, 5.519, 10.436], [8.321, 6.509, 7.969], [11.56, 11.875, 6.248], [7.129, 6.57, 10.209], [13.525, 5.891, 7.859], [13.858, 10.314, 4.064], [6.337, 9.116, 12.407], [5.957, 3.485, 2.769], [3.322, 12.272, 8.587], [2.806, 11.88, 4.982], [5.337, 11.753, 2.506], [1.246, 5.547, 0.403]], "S": [[9.106, 12.545, 11.193], [6.524, 11.288, 12.949], [0.109, 1.262, 11.595], [4.185, 8.416, 12.479], [3.689, 7.453, 4.896], [1.286, 6.308, 11.827], [7.182, 8.857, 10.378], [4.578, 0.064, 7.986], [4.906, 12.517, 4.558], [8.516, 2.139, 6.15], [7.566, 11.711, 2.453], [7.61, 5.01, 2.564], [2.029, 12.242, 12.76], [13.424, 10.618, 6.216], [6.668, 3.3, 11.551], [11.94, 14.028, 5.719], [1.628, 3.29, 0.043], [0.043, 4.059, 8.967], [9.86, 4.711, 7.99], [9.08, 3.852, 13.983], [1.344, 13.152, 9.166], [7.864, 13.186, 7.938], [9.984, 1.536, 2.775], [3.495, 1.302, 11.305], [8.876, 6.095, 11.524], [10.711, 9.204, 11.408], [13.886, 1.53, 3.047], [2.009, 10.368, 3.573]], "Se": [[10.927, 7.182, 0.559], [10.702, 1.344, 9.165], [11.325, 11.572, 8.547], [4.965, 3.663, 8.494], [12.228, 4.293, 12.003], [5.183, 3.048, 0.587], [9.678, 8.452, 7.552], [11.674, 1.166, 13.796], [4.371, 3.931, 4.397], [12.202, 5.5, 5.915], [12.27, 4.37, 1.987], [4.633, 11.246, 10.233], [1.115, 9.509, 10.209], [1.198, 7.219, 6.809], [1.638, 13.9, 5.298], [7.649, 8.278, 0.165], [6.951, 5.636, 6.148], [4.354, 13.305, 0.977], [4.688, 9.54, 2.008], [9.31, 7.808, 3.731], [13.82, 9.48, 13.92], [12.689, 12.406, 11.682], [10.236, 11.313, 0.453], [1.105, 4.945, 3.68], [3.712, 6.248, 1.161], [13.161, 8.216, 3.237], [2.975, 10.61, 6.973], [6.433, 9.595, 5.82], [9.727, 11.37, 4.862], [12.965, 12.012, 2.68], [6.798, 1.338, 3.355], [12.348, 7.276, 9.356], [7.822, 0.306, 13.701], [3.901, 7.433, 8.848]]}}, "run_times": ["melt and quench on a learned NEP in LAMMPS, and an anneal on PET-MAD-S 1.6, 6 runs (100 atoms): 1,368 to 1,488 s each on 4 vCPUs (AMD EPYC).", "r²SCAN+rVV10 relaxation in VASP, 6 runs (100 atoms): 388 to 2,645 s each on 16 vCPUs (AMD EPYC, Intel Xeon).", "r²SCAN response to a field in VASP, 4 runs (100 atoms): 1,092 to 2,099 s each on 16 vCPUs (AMD EPYC, Intel Xeon).", "r²SCAN+rVV10 force constants in VASP, 4 runs (100 atoms): 456 to 699 s each on 16 vCPUs (AMD EPYC, Intel Xeon).", "r²SCAN+rVV10 elastic constants in VASP, 6 runs (100 atoms): 673 to 1,601 s each on 16 vCPUs (AMD EPYC, Intel Xeon).", "HSE06 levels in VASP, 4 runs (100 atoms): 160 to 246 s each on 16 vCPUs (AMD EPYC, Intel Xeon).", "r²SCAN optical spectrum in VASP, 4 runs (100 atoms): 469 to 802 s each on 16 vCPUs (AMD EPYC, Intel Xeon)."]}